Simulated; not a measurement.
{"formula": "HfTi2N", "space_group": "Cmmm", "property": "surface energy and work function", "of": {"face": "(1 0 0)", "termination": "HfTi2N, with HfTi2N at 2.30 Å beneath it as cut"}, "method": {"name": "r²SCAN on a slab", "program": "dft", "known_error": "In our r²SCAN tests, work functions were 0.2 eV too low on average and up to 0.7 (37 faces of 16 crystals), and five elements' mean surface energies within 21% of measurement; compounds' are untested."}, "notes": ["The surface stress is rough: in our test on one face of a metal, it went from 0.8 to 1.9 N/m with the mesh and the thickness.", "The cut breaks 31.0 Hf–Ti (3.08 Å), 7.8 Hf–N (2.30 Å) and 7.8 Ti–Ti (2.74 Å) bonds per nm², for the two new faces together.", "The slab is bare and stoichiometric. A learned potential (PET-OMat) chose its cut and starting positions, from which r²SCAN relaxed it. A reconstruction may have been missed, and no other thickness was tried.", "The values leave out spin–orbit coupling."], "values": {"surface_energy_J_per_m2": 2.06, "work_function_eV": 4.25, "tensile_surface_stress_averaged_over_directions_N_per_m": 2.6, "outer_atoms_move_out_from_slab_middle_A": {"Ti": -0.03, "Hf": -0.11, "N": 0.1}}, "structure": {"cell": {"a": 4.6, "b": 8.459, "c": 3.047}, "sites": [["Hf", "2a", 0, 0, 0], ["Ti", "4j", 0, 0.3385, 0.5], ["N", "2b", 0.5, 0, 0]], "relaxed_in": "r²SCAN", "starting_structure": "a calculated one, made by putting other elements into a structure from the Materials Project or the Crystallography Open Database and relaxing it with the learned potential PET-OMat", "slab": {"atoms": 28, "thickness_A": 16.1, "surface_cell": {"a": 3.05, "b": 8.46, "gamma": 90.0}}}, "ground_state": {"method": "r²SCAN", "program": "dft", "energy_above_hull_meV_per_atom": 0, "magnetic_order": "none"}, "run_times": {"this_property": ["The learned potential PET-OMat, first guess at the structure, which DFT may not use (4 atoms): 7 s on 4 vCPUs (Intel Xeon).", "The learned potential PET-OMat, screening and relaxations of candidate slabs, 3 runs (at most 112 atoms): from 26 s (1 face) to 1.8 min (13 faces) on 16 vCPUs, summing to 3.0 min.", "r²SCAN relaxation in a fixed cell (28 atoms, 60 k-points, cell with vacuum, 5 steps): 4 s on one H100 GPU.", "r²SCAN single point, 3 runs: from 22 s (4 atoms, 3,654 k-points) to 2.0 min (28 atoms, 126 k-points, cell with vacuum) on 4 vCPUs, summing to 2.8 min.", "r²SCAN relaxation in a fixed cell, 3 runs (cell with vacuum, 5 steps): from 21 s (16 atoms, 96 k-points) to 40 s (32 atoms, 48 k-points) on 16 vCPUs (AMD EPYC), summing to 97 s.", "r²SCAN single point, 4 runs: from 16 s (8 atoms, 1,836 k-points) to 56 s (32 atoms, 108 k-points, cell with vacuum) on 16 vCPUs (AMD EPYC), summing to 2.2 min.", "r²SCAN single point (4 atoms, 3,456 k-points): 39 s on 4 vCPUs (AMD EPYC).", "Together these used 2.1 vCPU-hours and 4 s of an H100.", "These runs were for 4 cuts of its faces together."]}}